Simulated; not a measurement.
{"formula": "LiTaO3", "space_group": "Pnma", "property": "point defect", "of": {"defect": "Cl on O's site", "site": ["O", "8d", 0.2022, 0.6023, 0.7068]}, "method": {"name": "HSE06 supercell at one k-point, with the atoms held where r²SCAN left them after a search in PBEsol, and corrected for its size", "program": "VASP 6.6.1, with our DFT code for the band gap and the permittivities, and pydefect 0.10.1 for the correction"}, "notes": ["Charges from +1 to −1 were calculated, in a supercell of 80 atoms whose images lie 9.9 Å apart. There, at one mean-value k-point, away from Γ, VASP relaxed eleven defect structures with PBEsol, and then, with r²SCAN, the best at each charge that the defect held. A relaxation stops, often at its first step in the second functional, once it is predicted to gain under 4 meV more in the first or 8 meV in the second, and that gain is counted. One that runs out of steps may have up to 50 meV left. The size correction (after Kumagai and Oba) uses a static permittivity of 19 to 76 by axis. Of two sites it is on the one that is lowest at a charge of +1, by 0.16 eV in PBEsol. Its other charges were started only there, and on another site its levels may differ.", "Only the nearest neighbours are listed, so longer bonds may be left out.", "In such a compound of Ta, HSE06's gap may be too wide as well as too narrow, and the levels' depths err with it.", "The remaining notes are on the crystal's structure and ground state.", "In a wide-gap oxide of Ti, V, Nb, Ta, Mo or W, the gap in r²SCAN is typically 0 to 15% below the measured edge of absorption, by our tests."], "caution": "Some of these results are doubtful; see the notes after them.", "structure": {"cell": {"a": 5.076, "b": 8.499, "c": 4.702}, "sites": [["Li", "4a", 0, 0, 0], ["Ta", "4c", 0.0564, 0.25, 0.4431], ["O", "4c", 0.3917, 0.25, 0.6924], ["O", "8d", 0.2022, 0.6023, 0.7068]], "relaxed_in": "r²SCAN", "starting_structure": "a calculated one from the Materials Project"}, "values": {"host_band_gap_eV": 4.24, "stable_charges": [1, 0], "further_charges_may_be_stable": true, "transition_levels": [{"charges": "+1/0", "above_valence_band_eV": null, "below_conduction_band_eV": null}]}, "ground_state": {"method": "r²SCAN", "program": "our DFT code", "energy_above_hull_meV_per_atom": 111, "magnetic_order": "none"}, "notes_on_the_results": {"notes": ["VASP then ran HSE06 on two of the defect's structures and on the perfect cell, with the atoms held. Those are the states that were stable in r²SCAN or might become so, and the hybrid hasn't tested any other charge. The valence-band top is the perfect cell's highest level, moved by r²SCAN's step from its k-point to the true top, and the gap of 4.2 eV is HSE06's by our DFT code. These values leave out spin–orbit coupling, which hardly changes the ground state's gap.", "As the Fermi level rises through the gap, the defect's charge goes from +1 to 0. (+1/0) isn't settled: at a charge of 0, the study in r²SCAN, with self-interaction taken out, traps its electron, and the hybrid binds it less than that study does, and by under 0.6 eV if at all, on a structure from that study. It isn't known whether the defect can turn negative.", "Counting from the valence-band top, the study from r²SCAN's energies, in the same gap, has (+1/0) at 3.88 eV. That study's energy at a charge of 0 isn't plain r²SCAN's, whose self-interaction tends to spread a carrier. The trapped electron's energy is taken from its orbital, as calculated in the same structure without that carrier. Not all of that study's levels are settled.", "At a charge of +1, it has 2 Li at 2.20 Å, 3 Ta at 2.45 to 2.88 Å and 1 O at 2.61 Å, where O had 2 Li at 1.93 to 2.00 Å, 2 Ta at 1.95 to 2.08 Å and 1 O at 2.57 Å, and lies 0.5 Å off the site.", "With self-interaction taken out, the study in r²SCAN traps an electron 0.36 eV from the conduction-band bottom, at a charge of 0. Methods can differ by half an eV or more on such a carrier, even on one structure.", "At a charge of −1 the extra electrons spread widely from each of the search's usual starting structures that settled in PBEsol, whose conduction band lies too low. So four distorted starting structures were relaxed again at a k-point where that band lies 0.39 eV higher. None gave a settled structure with those electrons localised in the gap. A DX centre isn't ruled out.", "These further numbers aren't settled. A state at a charge of 0 isn't counted, since a carrier is bound less than in r²SCAN with its self-interaction taken out. If it is counted, then by HSE06's own states, at +1 and 0, (+1/0) lies 0.11 eV below the conduction-band bottom.", "No starting structure put a second electron into the first one's distortion, so a state with two may lie lower than any here, which would deepen its level or add one.", "The remaining notes are on the crystal's structure and ground state.", "The crystal lies 111 meV per atom above another structure of this formula, a measured one (COD 2101846) in space group R3c."], "on_the_method": {"known_error": "Twenty donors' levels were 0.13 eV from measured ones on average, but the eight deeper than 0.1 eV were 0.3 off and the worst 1.2."}}, "run_times": {"this_property": ["Our DFT code, r²SCAN single point (20 atoms, 48 k-points): 11 s on 4 vCPUs (AMD EPYC).", "Our DFT code, HSE06 single point (20 atoms, 32 k-points): 26 s on 16 vCPUs (AMD EPYC).", "Our DFT code, r²SCAN single point with band energies (20 atoms, 108 k-points, bands at 4 k-points): 16 s on 4 vCPUs (Intel Xeon Platinum 8488C).", "Our DFT code, r²SCAN DFPT Γ-point phonons, permittivity and Born charges with their ground state (20 atoms, 48 k-points, 192-point k-mesh for the field's response in a reduced basis): 4.0 min on 16 vCPUs (AMD EPYC).", "pydefect, finite-size charge corrections, 15 runs: 2 to 3 s each on 4 vCPUs (AMD EPYC), summing to 43 s.", "Its runs, timed or not, include those on the perfect crystal, and the semilocal search for the defect's structures."]}}